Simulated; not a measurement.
{"formula": "Tl2CeBiS4", "space_group": "P2/m", "property": "band gap", "method": {"name": "HSE06, without phonons or spin–orbit coupling", "program": "dft", "known_error": "We have no test on such magnets, and in our tests on 44 magnetic insulators of 3d metals HSE06 missed the measured gap by 0.7 eV on average."}, "notes": ["Whether the gap is direct is judged in the zone of the magnetic cell, which is twice as large as the crystal's primitive cell and folds its bands.", "Spin–orbit coupling, which is left out, may narrow or close this gap.", "In our tests on 266 insulators with bismuth, it took 0.45 eV off the gap in the median, and up to 1.7.", "HSE06 with spin–orbit coupling isn't set up here for magnets.", "The remaining notes are on the crystal's structure and ground state.", "r²SCAN leaves the 4f electron of trivalent Ce at the Fermi level, which can make an insulator a metal. A partly filled 4f shell has several states in r²SCAN, and a calculation can end in one that is up to 0.1 eV per atom above the lowest.", "r²SCAN+rVV10 can choose the wrong magnetic order, or give one to a crystal that really has none."], "values": {"band_gap_eV": 1.49, "gap_type": "indirect", "least_direct_gap_eV": 1.72, "band_gap_with_spin_orbit_eV": null}, "structure": {"cell": {"a": 7.178, "b": 4.148, "c": 7.753, "beta": 107.99}, "sites": [["Tl", "1a", 0, 0, 0], ["Tl", "1e", 0.5, 0.5, 0], ["Ce", "1f", 0, 0.5, 0.5], ["Bi", "1g", 0.5, 0, 0.5], ["S", "2m", 0.2374, 0, 0.7084], ["S", "2n", 0.2642, 0.5, 0.2901]], "relaxed_in": "r²SCAN+rVV10", "starting_structure": "a calculated one from the Alexandria database"}, "ground_state": {"method": "r²SCAN+rVV10", "program": "dft", "energy_above_hull_meV_per_atom": 2, "band_gap_eV": 0.22, "band_gap_with_spin_orbit_eV": 0.0, "magnetic_order": "antiferromagnetic"}, "run_times": {"this_property": ["HSE06 single point with band energies (16 atoms, 24 k-points, bands at 9 k-points, spin-polarised): 17 min on 16 vCPUs (Intel Xeon)."]}}